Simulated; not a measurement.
{"formula": "KSbF6", "space_group": "Ia-3", "property": "point defect", "of": {"defect": "F vacancy"}, "method": {"name": "DD-RSH-CAM supercell at one k-point, with the atoms held where r²SCAN left them after a search in PBEsol, and corrected for its size", "program": "Our DFT code for the hybrid's energies, with VASP 6.6.1 for the search and the defect's orbitals, our DFT code for the band gap and the permittivities, and pydefect 0.10.1 for the correction", "known_error": "Seven anion vacancies' levels were 0.2 eV from measured ones on average. Those checks against measurement, and any on this hybrid's levels in the notes, took its energies from VASP, and weren't repeated with our DFT code's, which are used here."}, "notes": ["In our tests on seven alkali halides, DD-RSH-CAM's gap was within 0.45 eV of the measured one in five, and 0.8 and 1.3 eV too wide in the two fluorides. So this gap may be too wide, and levels may lie nearer one edge or both than is given.", "The remaining notes are on the crystal's structure and ground state.", "The gap of a halide in r²SCAN is typically 25 to 35% too narrow, by our tests."], "caution": "Some of these results are doubtful; see the notes after them.", "structure": {"cell": {"a": 10.147}, "sites": [["K", "8a", 0, 0, 0], ["Sb", "8b", 0.25, 0.25, 0.25], ["F", "48e", 0.109, 0.1426, 0.3088]], "relaxed_in": "r²SCAN", "starting_structure": "a calculated one from the Materials Project"}, "values": {"host_band_gap_eV": 13.06, "stable_charges": [1, 0, -1], "transition_levels": [{"charges": "+1/0", "above_valence_band_eV": 8.51, "below_conduction_band_eV": 4.55}, {"charges": "0/-1", "above_valence_band_eV": 9.44, "below_conduction_band_eV": 3.61}]}, "ground_state": {"method": "r²SCAN", "program": "our DFT code", "energy_above_hull_meV_per_atom": 0, "magnetic_order": "none"}, "notes_on_the_results": {"notes": ["By its imaginary polar vibration the perfect crystal would distort at 0 K, and these numbers are for the undistorted form.", "Charges from +1 to −1 were calculated, in a supercell of 64 atoms whose images lie 10.1 Å apart. There, at one mean-value k-point, away from Γ, VASP relaxed five defect structures with PBEsol, and then, with r²SCAN, the best at each charge that the defect held. A relaxation stops, often at its first step in the second functional, once it is predicted to gain under 4 meV more in the first or 8 meV in the second, and that gain is counted. One that runs out of steps may have up to 50 meV left. The size correction (after Kumagai and Oba) uses a static permittivity taken as 12.0. In our DFT code's perturbation theory with r²SCAN a polar vibration is imaginary, at 29i cm⁻¹, so the crystal has no static permittivity of its own, and that vibration is taken as real and very soft.", "VASP then ran DD-RSH-CAM on three of the defect's structures and on the perfect cell, with the atoms held. Those are the states that were stable in r²SCAN or might become so, and the hybrid hasn't tested any other charge. The valence-band top is the perfect cell's highest level, moved by r²SCAN's step from its k-point to the true top, and the gap of 13.1 eV is DD-RSH-CAM's by our DFT code. These values leave out spin–orbit coupling, which hardly changes the ground state's gap. DD-RSH-CAM's share of exact exchange falls from 100% at short range to 52% at long range, which is the inverse of the crystal's electronic permittivity, and is half way between at 0.3 Å. Our DFT code then ran each of VASP's DD-RSH-CAM supercells again, with its own PAW files, starting from VASP's spins, and sought no other spin. The hybrid's energies and forces, the potentials for its size corrections and the perfect cell's levels are all our DFT code's. VASP's runs give only the shapes and heights of the defect's orbitals, which decide whether a state counts, and the atoms' shares of the spin.", "As the Fermi level rises through the gap, the defect's charge goes from +1 to 0, then −1. (+1/0) lies 8.51 eV above the valence-band top and 4.55 eV below the conduction-band bottom. (0/−1) lies 9.44 eV above the valence-band top and 3.61 eV below the conduction-band bottom.", "Counting from the valence-band top, the study from r²SCAN's energies, in HSE06's gap of 7.8 eV, has (+1/0) at 4.57 eV; (0/−1) at 5.60 eV. That puts (+1/0) 3.21 eV and (0/−1) 2.19 eV below HSE06's conduction-band bottom.", "At a charge of +1, its nearest Sb (at first 1.89 Å away) moves about 0.5 Å outwards. At a charge of 0, with one unpaired electron and 48% of the atoms' spin on one Sb, its nearest Sb (at first 1.89 Å away) moves about 0.15 Å outwards. At a charge of −1, its nearest Sb (at first 1.89 Å away) moves about 0.35 Å inwards.", "At a charge of −1, DD-RSH-CAM leaves a force of 1.9 eV/Å, net of any in the perfect cell, on an atom, so that state might gain up to some tenths of an eV by relaxing.", "Another form of this crystal is 2 meV per atom lower, so this one may be unstable to a distortion that this supercell can't hold."]}, "run_times": {"this_property": ["Our DFT code, r²SCAN DFPT permittivity and Born charges with their ground state (32 atoms, 3×3×3 k-mesh, further k-points of its own for the field's response): 18 s on 16 vCPUs (Intel Xeon).", "Our DFT code, RPA@r²SCAN dielectric matrix at one q-point with its ground state (32 atoms, 1 k-point, 2,179 empty bands, 100 eV screening cutoff): 42 s on 16 vCPUs (AMD EPYC).", "Our DFT code, DD-RSH-CAM single point (32 atoms, 3×3×3 k-mesh): 2.3 min on 16 vCPUs (AMD EPYC).", "Our DFT code, DD-RSH-CAM's screened stand-in single point with band energies (32 atoms, 3×3×3 k-mesh, bands at 1 k-point): 78 s on 16 vCPUs (AMD EPYC).", "Our DFT code, HSE06 single point with band energies (32 atoms, 3×3×3 k-mesh, bands at 1 k-point): 63 s on 16 vCPUs (AMD EPYC).", "Our DFT code, r²SCAN single point with band energies (32 atoms, 32 k-points, bands at 4 k-points): 30 s on 4 vCPUs (Intel Xeon).", "Our DFT code, r²SCAN DFPT Γ-point phonons, permittivity and Born charges with their ground state (32 atoms, 3×3×3 k-mesh, further k-points of its own for the field's response): 54 s on 16 vCPUs (AMD EPYC).", "pydefect, finite-size charge corrections, 8 runs: 2 to 5 s each on 4 vCPUs, summing to 22 s.", "Our DFT code, DD-RSH-CAM single point of a supercell, 4 runs (1 k-point): from 2.6 min (64 atoms) to 9.0 min (63 atoms, spin-polarised) on 4 vCPUs (Intel Xeon), summing to 18 min.", "Its runs, timed or not, include those on the perfect crystal, and the semilocal search for the defect's structures."]}}